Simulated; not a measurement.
{"formula": "LaC2", "space_group": "I4/mmm", "property": "plasma frequency and Fermi velocity", "method": {"name": "r²SCAN", "program": "The DFT code and BoltzTraP2 26.3.1", "known_error": "In our tests on 28 metals, its plasma frequencies missed the measured ones by 13% in the median and were mostly too high, most of all in the magnets Fe and FeSn, at 1.7 and 2.6 times the measured."}, "notes": ["BoltzTraP2 interpolated the bands from 851 irreducible k-points. The sums over the Fermi surface are at 300 K, without spin–orbit coupling. The plasma frequency is Drude's, unscreened. All electrons are taken to have one mean free path λ, which isn't calculated. Correlations that make electrons heavier are left out."], "structure": {"cell": {"a": 3.953, "c": 6.577}, "sites": [["La", "2a", 0, 0, 0], ["C", "4e", 0, 0, 0.4022]], "relaxed_in": "r²SCAN", "starting_structure": "a measured one from the Crystallography Open Database"}, "values": {"plasma_frequency_eV": 5.62, "rms_fermi_velocity_1e5_m_per_s": 7.92, "resistivity_times_mean_free_path_1e-16_ohm_m2": 12.9, "lowest_plasma_frequency_eV": 5.25, "highest_plasma_frequency_eV": 6.31, "resistivity_times_mean_free_path_along_best_axis_1e-16_ohm_m2": 10.4, "resistivity_times_mean_free_path_along_worst_axis_1e-16_ohm_m2": 14.7}, "ground_state": {"method": "r²SCAN", "program": "dft", "energy_above_hull_meV_per_atom": 0, "magnetic_order": "none"}, "notes_on_the_results": {"notes": ["The plasma frequency is 5.25 eV in the ab plane and 6.31 along c, with a root mean square of 5.62.", "The resistivity times λ is 14.7 × 10⁻¹⁶ Ω m² in the ab plane and 10.4 along c, with a harmonic mean of 12.9."]}, "run_times": {"this_property": ["r²SCAN single point with band energies, 5 runs (3 atoms, 800 k-points): from 2 s (bands at 320 k-points) to 8 s (bands at 338 k-points) on 4 vCPUs (AMD EPYC), summing to 24 s.", "BoltzTraP2, band interpolation and Boltzmann transport, 3 runs (3 atoms, 3 bands): from 7 s (163 irreducible k-points) to 10 s (851 irreducible k-points) on 4 vCPUs, summing to 24 s.", "Together these used 3.2 vCPU-minutes."]}}